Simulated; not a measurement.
{"material": "P4/mmm TaRu(101) on Fm-3m ScSb(100)", "family": "joints between two conductors", "design": {"substrate": "ScSb", "film": "TaRu", "fit": 1}, "method": "One abrupt interface between two stoichiometric slabs in vacuum, at 0 K, with the film strained to the substrate. Each crystal was relaxed beforehand in r²SCAN+rVV10 in VASP. The learned potential PET-MAD ranked its faces and endings, and with D3 chose the arrangement, and but for a ferromagnet set the film's thinning and inner displacements and each slab's far face, which DFT holds as they are. r²SCAN+rVV10 in our DFT code (PAW, 480 eV, dipole correction) relaxed up to 6 Å on each side of the interface, and the same atoms of each slab alone, for up to three pairs of endings. The values are those of the pair with the highest work of separation less what its two cuts cost in the potential.", "check_against_measurements": {"summary": "The works were compared with published values for 30 pairs. The 6 pairs of solid elements, whose values rest on estimated surface energies, were 0.27 J/m² off (root mean square), but the 24 of a metal on a carbide, nitride or boride, mostly measured as liquid drops and then raised by 28% (the median by which the solid metals' calculated surface energies exceed their liquids' measured surface tensions), were 1.3 J/m² too high on average, and their differences hardly beat predicting none (1.15 against 1.26 J/m²). The work functions of 41 faces, nearly all of elements, were 0.31 eV off, and 0.11 eV too low on average. Works between other compounds, and the distance, are unchecked. About a fifth of the library was added after this comparison: most of its magnets, ordered alloys and semimetals, every crystal of over 24 atoms, and those with Pr, Nd or a noble gas.", "properties": {"work of separation": {"bar": "missed, with an error in a change of 1.18 J/m², against a bar of 0.45 and 1.44 for predicting no change", "least_change_taken_as_resolved": "1.45 J/m²"}, "contact potential": {"bar": "missed, with an error in a change of 0.41 eV, against a bar of 0.30 and 0.82 for predicting no change", "least_change_taken_as_resolved": "0.45 eV"}}}, "warnings": ["Nothing tests whether the two crystals would react, or whether this interface could be grown. Other faces, endings or oxygen contents can give very different values."], "substrate": {"formula": "ScSb", "space_group": "Fm-3m", "lattice_lengths_A": [5.872, 5.872, 5.872], "face": "(100)", "cells_in_the_ending": 1, "outer_planes_before_relaxing": "ScSb, ScSb at 2.9 Å", "bare_work_function_eV": 4.3}, "film": {"formula": "TaRu", "space_group": "P4/mmm", "lattice_lengths_A": [3.042, 3.042, 3.378], "face": "(101)", "cells_in_the_ending": 1, "outer_planes_before_relaxing": "TaRu, TaRu at 2.3 Å", "bare_work_function_eV": 4.61}, "fit": "6 cells of TaRu(101) on 5 of ScSb(100), with [010] along [01-3], in 86.2 Å² and 112 atoms; the film is strained by +2.1% and +1.7% in the plane and −2.1% along its normal", "values": {"work_of_separation_J_per_m2": 2.46, "shortest_distance_across_A": 2.58, "contact_potential_eV": 0.32}, "standard_errors": {}, "definitions": {"work_of_separation_J_per_m2": "The energy to part the interface into two relaxed slabs, with the film still strained.", "shortest_distance_across_A": "The shortest distance between an atom of the substrate and one of the film.", "contact_potential_eV": "The film's work function less the substrate's, on the bare faces that join."}, "search": ["the learned potential PET-MAD, with D3's dispersion, relaxed 32 placings, and has a work of separation of 2.87 J/m² for this one", "ScSb ends, before relaxing and in one cell of its face, in ScSb, ScSb at 2.9 Å", "TaRu ends, before relaxing and in one cell of its face, in TaRu, TaRu at 2.3 Å"], "other_endings": [], "bonding": "shortest distance across 2.58 Å (Ru–Sc, the film's atom first); contacts within 1.17 times their covalent radii and 0.7 Å of both atoms' shortest: Ru–Sc 8.1 per nm² at 2.58–3.29 Å, Ru–Sb 7.0 per nm² at 2.71–3.11 Å, Ta–Sb 11.6 per nm² at 2.78–3.23 Å, Ta–Sc 7.0 per nm² at 2.92–3.24 Å", "structure": {"cell_A": [[4.152, 8.304, 0.0], [-8.304, 4.152, 0.0], [0.0, 0.0, 35.84]], "symbols": "Sc Sb Sc Sb Sc Sb Sc Sb Sc Sb Sc Sb Sc Sb Sc Sb Sc Sb Sc Sb Sc Sb Sc Sb Sc Sb Sc Sb Sc Sb Sc Sb Sc Sb Sc Sb Sc Sb Sc Sb Ta Ru Ta Ru Ta Ru Ta Ru Ta Ru Ta Ru Ta Ru Ta Ru Ta Ru Ta Ru Ta Ru Ta Ru Ta Ru Ta Ru Ta Ru Ta Ru Ta Ru Ta Ru Ta Ru Ta Ru Ta Ru Ta Ru Ta Ru Ta Ru Ta Ru Ta Ru Ta Ru Ta Ru Ta Ru Ta Ru Ta Ru Ta Ru Ta Ru Ta Ru Ta Ru Ta Ru", "substrate_atoms": 40, "positions_from_the_learned_potential_A": [[-2.08, 6.24, 6.97], [-4.15, 4.16, 6.68], [-4.15, 4.15, 9.71], [-2.08, 6.23, 9.8], [-2.08, 6.23, 12.73], [-4.15, 4.18, 12.64], [-3.97, 4.22, 15.49], [-2.07, 6.23, 15.83], [-2.08, 10.39, 6.97], [-4.15, 8.31, 6.68], [-4.15, 8.31, 9.71], [-2.08, 10.38, 9.8], [-2.07, 10.4, 12.67], [-4.15, 8.31, 12.65], [-3.99, 8.59, 15.47], [-1.9, 10.6, 15.61], [-6.23, 6.24, 6.97], [-0.0, 0.01, 6.68], [0.0, 0.0, 9.71], [-6.23, 6.23, 9.8], [-6.24, 6.23, 12.71], [-8.3, 4.15, 12.79], [-8.29, 4.16, 15.78], [-6.02, 6.35, 15.77], [2.07, 6.24, 6.97], [-0.0, 4.16, 6.68], [0.0, 4.15, 9.71], [2.08, 6.23, 9.8], [2.09, 6.22, 12.71], [-0.0, 4.15, 12.63], [-0.15, 3.89, 15.44], [1.88, 6.14, 15.76], [-2.08, 2.08, 6.97], [-0.0, 8.31, 6.68], [0.0, 8.31, 9.71], [-2.08, 2.08, 9.8], [-2.08, 2.06, 12.65], [-0.0, 8.28, 12.63], [-0.18, 8.25, 15.47], [-2.24, 1.86, 15.57], [-2.94, 3.22, 29.16], [-5.7, 2.85, 28.99], [-5.02, 4.25, 26.99], [-3.63, 1.82, 26.95], [-2.99, 3.23, 24.73], [-5.76, 2.89, 24.73], [-5.16, 4.38, 22.48], [-3.91, 1.98, 22.52], [-3.43, 3.49, 20.27], [-2.02, 11.36, 20.33], [-5.7, 4.43, 17.96], [-4.19, 2.11, 18.12], [-7.1, 5.3, 29.16], [-1.55, 0.78, 28.99], [-0.87, 2.17, 26.99], [-7.78, 3.9, 26.95], [-7.14, 5.31, 24.73], [-1.61, 0.81, 24.73], [-1.08, 2.24, 22.47], [-7.86, 3.93, 22.65], [-7.58, 5.53, 20.43], [-2.15, 1.13, 20.24], [-1.3, 2.47, 18.09], [4.13, 8.3, 18.42], [-0.18, 8.76, 29.16], [-2.93, 8.39, 28.99], [-2.25, 9.79, 26.99], [-0.86, 7.36, 26.95], [-0.22, 8.77, 24.73], [-2.99, 8.42, 24.73], [-2.44, 9.85, 22.5], [-1.11, 7.48, 22.5], [-0.63, 8.99, 20.23], [-3.46, 8.58, 20.29], [-2.89, 10.02, 18.13], [-1.49, 7.66, 18.19], [-4.33, 10.83, 29.16], [1.22, 6.31, 28.99], [1.9, 7.71, 26.99], [-5.01, 9.43, 26.95], [-4.38, 10.84, 24.73], [1.16, 6.35, 24.73], [1.68, 7.83, 22.48], [-5.09, 9.45, 22.65], [3.43, 6.9, 20.47], [0.63, 6.65, 20.13], [1.53, 8.06, 17.93], [-5.49, 9.67, 18.27], [-1.56, 5.99, 29.16], [-4.32, 5.62, 28.99], [-3.64, 7.02, 26.99], [-2.24, 4.59, 26.95], [-1.61, 6.0, 24.73], [-4.38, 5.65, 24.73], [-3.82, 7.04, 22.49], [-2.35, 4.65, 22.62], [-2.05, 6.2, 20.33], [-4.91, 5.87, 20.15], [-4.22, 7.14, 17.97], [-2.74, 4.84, 18.21], [-5.71, 8.06, 29.16], [-0.16, 3.55, 28.99], [0.51, 4.94, 26.99], [-6.4, 6.66, 26.95], [-5.76, 8.08, 24.73], [-0.22, 3.58, 24.73], [0.37, 5.09, 22.47], [-6.51, 6.72, 22.62], [-6.22, 8.3, 20.36], [-0.7, 3.89, 20.24], [0.04, 5.36, 17.94], [1.28, 2.83, 18.24]], "relaxed_positions_A": [[-2.08, 6.24, 6.97], [-4.15, 4.16, 6.68], [-4.15, 4.15, 9.71], [-2.08, 6.23, 9.8], [-2.09, 6.24, 12.74], [-4.15, 4.19, 12.64], [-3.95, 4.2, 15.51], [-2.08, 6.24, 15.83], [-2.08, 10.39, 6.97], [-4.15, 8.31, 6.68], [-4.15, 8.31, 9.71], [-2.08, 10.38, 9.8], [-2.07, 10.41, 12.68], [-4.15, 8.33, 12.64], [-3.99, 8.58, 15.48], [-1.92, 10.63, 15.6], [-6.23, 6.24, 6.97], [-0.0, 0.01, 6.68], [0.0, 0.0, 9.71], [-6.23, 6.23, 9.8], [-6.23, 6.25, 12.72], [-8.31, 4.16, 12.75], [-8.32, 4.17, 15.76], [-6.02, 6.34, 15.78], [2.07, 6.24, 6.97], [-0.0, 4.16, 6.68], [0.0, 4.15, 9.71], [2.08, 6.23, 9.8], [2.06, 6.23, 12.72], [-0.02, 4.14, 12.63], [-0.19, 3.9, 15.47], [1.84, 6.15, 15.76], [-2.08, 2.08, 6.97], [-0.0, 8.31, 6.68], [0.0, 8.31, 9.71], [-2.08, 2.08, 9.8], [-2.1, 2.06, 12.68], [-0.02, 8.29, 12.64], [-0.23, 8.29, 15.51], [-2.27, 1.86, 15.62], [-2.93, 3.22, 29.17], [-5.69, 2.85, 29.0], [-5.01, 4.25, 27.0], [-3.62, 1.82, 26.96], [-2.98, 3.23, 24.74], [-5.75, 2.88, 24.74], [-5.1, 4.29, 22.44], [-3.7, 1.88, 22.66], [-3.43, 3.48, 20.3], [-2.08, 11.38, 20.23], [-5.68, 4.43, 17.99], [-4.21, 2.1, 18.03], [-7.09, 5.29, 29.17], [-1.54, 0.78, 29.0], [-0.86, 2.17, 27.0], [-7.77, 3.89, 26.96], [-7.13, 5.3, 24.74], [-1.6, 0.81, 24.74], [-0.98, 2.24, 22.45], [-7.82, 3.89, 22.66], [-7.56, 5.51, 20.41], [-2.15, 1.1, 20.23], [-1.31, 2.46, 18.15], [4.14, 8.31, 18.35], [-0.17, 8.75, 29.17], [-2.92, 8.39, 29.0], [-2.24, 9.78, 27.0], [-0.85, 7.35, 26.96], [-0.21, 8.76, 24.74], [-2.98, 8.42, 24.74], [-2.36, 9.79, 22.45], [-0.9, 7.4, 22.66], [-0.65, 9.01, 20.3], [-3.53, 8.61, 20.22], [-2.87, 9.98, 18.13], [-1.47, 7.65, 18.19], [-4.32, 10.83, 29.17], [1.23, 6.31, 29.0], [1.91, 7.71, 27.0], [-5.0, 9.43, 26.96], [-4.36, 10.84, 24.74], [1.17, 6.34, 24.74], [1.8, 7.79, 22.46], [-5.08, 9.44, 22.65], [3.45, 6.87, 20.4], [0.66, 6.65, 20.16], [1.5, 8.03, 18.01], [-5.43, 9.65, 18.18], [-1.55, 5.99, 29.17], [-4.31, 5.62, 29.0], [-3.63, 7.01, 27.0], [-2.23, 4.59, 26.96], [-1.6, 6.0, 24.74], [-4.36, 5.65, 24.74], [-3.75, 7.04, 22.45], [-2.28, 4.63, 22.65], [-2.04, 6.23, 20.37], [-4.93, 5.87, 20.15], [-4.17, 7.09, 17.99], [-2.71, 4.83, 18.21], [-5.7, 8.06, 29.17], [-0.15, 3.54, 29.0], [0.52, 4.94, 27.0], [-6.39, 6.66, 26.96], [-5.75, 8.07, 24.74], [-0.21, 3.57, 24.74], [0.43, 5.01, 22.45], [-6.44, 6.67, 22.68], [-6.21, 8.27, 20.3], [-0.67, 3.88, 20.23], [0.02, 5.36, 17.99], [1.21, 2.83, 18.18]], "largest_force_eV_per_A": 0.072}, "run_times": ["structure search with the learned potential PET-MAD and D3 (112 atoms): 131 s on 16 vCPUs (Intel Xeon).", "r²SCAN+rVV10 relaxation of a slab in our DFT code, 3 runs (40 to 112 atoms): 19 to 326 s each on 16 vCPUs (AMD EPYC, Intel Xeon).", "r²SCAN+rVV10 single point of a slab in our DFT code, 3 runs (40 to 112 atoms): 16 to 373 s each on 16 vCPUs (AMD EPYC)."]}